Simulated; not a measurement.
{"formula": "Bi2Ge2Te5", "space_group": "R3m", "property": "relaxed structure and formation energy", "method": {"name": "r²SCAN+rVV10", "program": "dft", "known_error": "On layered crystals in our tests, it missed measured formation enthalpies by 0.08 eV per atom and volumes by 1.9% on average. Its competing phases and elements may have used one too. Put on one zero, their energies agreed within 0.13 meV per atom in nine of ten, but about one magnetic run in fifty ended in another state."}, "notes": ["A learned potential took the relaxation's first steps, and DFT finished it. No distortion of lower symmetry was looked for, except any that an order of spins or orbitals brings, so the crystal may be unstable against one.", "The hull is built from a list of measured and predicted phases of these elements, in the same method. Most of those were relaxed by a learned potential and then loosely by DFT, which in a few left the potential's cell as it was.", "Without spin–orbit coupling, which lowers free atoms of Tl, Pb, Bi and Po, the cohesive energy is too high.", "A label such as Bi1 counts that element's sites, in the structure's order.", "The formation energy is relative to rhombohedral Bi, diamond Ge and trigonal Te.", "Without spin–orbit coupling, the gap in r²SCAN+rVV10 of a compound of Pb, Bi or Po can be far wider than the real one, as it is in PbTe and Bi₂Te₃.", "With spin–orbit coupling a gap in r²SCAN+rVV10 is usually too narrow, so it needn't be nearer the real one than the gap without."], "caution": "Some of these results are doubtful; see the notes after them.", "structure": {"cell": {"a": 4.264, "c": 54.364}, "sites": [["Bi", "3a", 0, 0, 0], ["Bi", "3a", 0, 0, 0.4108], ["Ge", "3a", 0, 0, 0.1944], ["Ge", "3a", 0, 0, 0.5936], ["Te", "3a", 0, 0, 0.1099], ["Te", "3a", 0, 0, 0.2999], ["Te", "3a", 0, 0, 0.5025], ["Te", "3a", 0, 0, 0.7045], ["Te", "3a", 0, 0, 0.9013]], "relaxed_in": "r²SCAN+rVV10", "before_relaxation": {"source": "a calculated one from the Alexandria database", "space_group": "R3m", "cell": {"a": 4.316, "c": 55.123}, "sites": [["Bi", "3a", 0, 0, 0], ["Bi", "3a", 0, 0, 0.4099], ["Ge", "3a", 0, 0, 0.1947], ["Ge", "3a", 0, 0, 0.5936], ["Te", "3a", 0, 0, 0.1088], ["Te", "3a", 0, 0, 0.3001], ["Te", "3a", 0, 0, 0.503], ["Te", "3a", 0, 0, 0.704], ["Te", "3a", 0, 0, 0.9015]]}}, "values": {"formation_energy_eV_per_atom": -0.142, "energy_above_hull_meV_per_atom": 48, "cohesive_energy_eV_per_atom": 3.0, "band_gap_eV": 0.37, "gap_is_direct": false, "least_direct_gap_eV": 0.43, "density_g_per_cm3": 6.99, "volume_Å3_per_atom": 31.7, "magnetic_order": "none", "formation_energy_with_spin_orbit_eV_per_atom": -0.101, "band_gap_with_spin_orbit_eV": 0.0, "states_at_fermi_level_with_spin_orbit_per_eV_per_atom": null, "dimensions_of_bonding": 2, "is_polar": true, "nearest_neighbours_Å": {"Ge–Te": 2.82, "Bi–Te": 3.03}, "neighbours": {"Bi1 and Bi2": "6 Te at 3.03 to 3.27 Å [BiTe₆ octahedron, angles 81 to 94°]", "Ge1 and Ge2": "6 Te (3 at 2.82 to 2.83 and 3 at 3.27 to 3.29 Å)", "Te1": "3 Bi at 3.03 Å", "Te2": "3 Bi at 3.06 Å and 3 Ge at 3.27 Å", "Te3": "3 Ge at 2.82 Å", "Te4": "6 Bi (3 at 3.21 and 3 at 3.27 Å)", "Te5": "6 Ge (3 at 2.83 and 3 at 3.29 Å)"}, "lowest_mixture_of_other_formulas": [{"formula": "BiGeTe3", "space_group": "P-31m", "share_of_atoms": 0.741, "formation_energy_eV_per_atom": -0.189, "structure_is_by_analogy": true}, {"formula": "Bi2Te3", "space_group": "R-3m", "share_of_atoms": 0.185, "formation_energy_eV_per_atom": -0.268, "structure_is_from": "the Materials Project"}, {"formula": "Ge", "share_of_atoms": 0.074}], "energy_above_that_mixture_meV_per_atom": 48}, "measured": ["Measured on Ge2Bi2Te5 (trigonal, P-3m1): density 7.28 g/cm³ (87 K, from X-ray cell).", "Measured on Ge2Bi2Te5 (trigonal, P-3m1): density 7.17 g/cm³ (293 K, from X-ray cell).", "Measured on Ge2Bi2Te5 (trigonal, P-3m1): density 7.17 g/cm³ (293 K, calculated from lattice parameters).", "Measured on Ge2Bi2Te5 (P-3m1): formation enthalpy -210 kJ/mol (powder, 298 K, EMF of concentration cells)."], "notes_on_the_results": {"notes": ["The values with spin–orbit coupling rest on a further run, with no atom moved. All the others leave it out. In our tests on four compounds of Pb, formation energies lay 0.12 eV per atom below measured enthalpies on average without the coupling, and 0.03 below with it. Its states at the Fermi level have no value with spin–orbit coupling, since the mesh of k-points doesn't resolve so few.", "With a gap as narrow as this crystal's, r²SCAN+rVV10 can put the wrong valley lowest, as it does in Ge.", "Through its 6 Te, Bi1 shares edges with 9 Bi and 3 Ge, and corners with 3 Bi (Bi–Te–Bi 179°) and 3 Ge. Through its 6 Te, Bi2 shares edges with 9 Bi, and corners with 3 Bi (Bi–Te–Bi 179°). Through its 6 Te, Ge1 shares edges with 9 Ge, and corners with 3 Ge (Ge–Te–Ge 168°). Through its 6 Te, Ge2 shares edges with 3 Bi and 9 Ge, and corners with 3 Bi and 3 Ge (Ge–Te–Ge 168°).", "The strongest bonds, judged by their lengths, form layers, and the shortest contact between those is Ge–Te at 3.29 Å.", "Another structure of this formula, one from the Materials Project in space group P-3m1, lies 12 meV per atom below the crystal. That structure has a formation energy of −0.154 eV per atom and 31.2 Å³ per atom, and is listed with 9 atoms in its primitive cell. On its own mesh of k-points, that structure's gap is 0.8 eV in r²SCAN+rVV10 (a full calculation, which looks between those k-points, may find it up to 1 eV narrower, or closed).", "No moments survive from a start with parallel spins.", "The band gap is indirect, from a point near k = (0.05, 0.01, 1.2) to a point near k = (0.38, 0, 1.33). The least direct gap lies at a point near k = (0.05, 0.01, 1.2). Here k is in the reciprocal axes of the conventional cell.", "With spin–orbit coupling it has no gap, as the valence and conduction bands overlap by at least 0.06 eV."]}, "run_times": {"relaxation_and_ground_state": ["The learned potential PET-MAD, first guess at the structure, which DFT may not use (9 atoms): 10 s on 4 vCPUs (Intel Xeon).", "r²SCAN+rVV10 single point, 2 runs (9 atoms, 49 k-points): 9 s and 15 s (spin-polarised) on 4 vCPUs (AMD EPYC).", "r²SCAN+rVV10 relaxation, 2 runs (9 atoms): 13 s (100 k-points, 8 steps) and 13 s (169 k-points, 6 steps) on 16 vCPUs (AMD EPYC).", "r²SCAN+rVV10 single point with band energies, 3 runs (9 atoms, 100 k-points): from 7 s (bands at 49 k-points) to 9 s (bands at 47 k-points) on 16 vCPUs (AMD EPYC), summing to 25 s.", "r²SCAN+rVV10 single point with band energies (9 atoms, 100 k-points, bands at 31 k-points): 24 s on 4 vCPUs (AMD EPYC).", "r²SCAN+rVV10+SOC single point with band energies, 2 runs (9 atoms, 49 k-points): 11 s (bands at 9 k-points) and 40 s (with a search for the band edges over many further k-points) on 16 vCPUs (AMD EPYC).", "r²SCAN+rVV10+SOC single point with density of states (9 atoms, 100 k-points, 800-point k-mesh for the density of states): 2.3 min on 16 vCPUs (AMD EPYC).", "Together these used 68 vCPU-minutes."]}}